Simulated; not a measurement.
{"formula": "Ca4DyO(BO3)3", "space_group": "Cm", "property": "Raman spectrum", "method": {"name": "harmonic modes at Γ, from force constants, Born charges and Raman tensors by perturbation theory in r²SCAN, with Placzek's formula for a powder's areas at 532 nm and 300 K, off resonance", "program": "Our DFT code, with our own scripts for the modes, their symmetries and their areas", "known_error": "In our tests on 40 insulators, half of 110 measured Raman lines were met within 1.4%, and nine in ten within 7%; the line of largest area was the one that is measured strongest in 8 of 10 crystals (whose spectra we took from memory), and no efficiency was set against a measured one."}, "notes": ["Strongest means of largest area. Widths aren't calculated, and a narrow line may stand taller.", "Only a few kinds of bond are examined in naming a mode's motion, so it may also stretch others.", "Our tests of these vibrations against measurement had no crystal with a partly filled 4f shell in the core.", "Stability away from Γ wasn't calculated.", "The remaining notes are on the crystal's structure and ground state.", "Dy is calculated as trivalent, with its 4f electrons held in the core, so their moment and levels are left out. Its PAW file is pslibrary's, regenerated with an added f projector that was set by agreement with VASP.", "The gap in r²SCAN is usually too narrow, but the 4f levels that are left out, above all Pr's and Tb's, can really lie inside a wide gap, and make the real one narrower still."], "structure": {"cell": {"a": 8.057, "b": 15.962, "c": 3.525, "beta": 101.24}, "sites": [["Ca", "4b", 0, 0.112, 0], ["Ca", "4b", 0.1206, 0.317, 0.3254], ["Dy", "2a", 0.3612, 0, 0.6748], ["B", "2a", 0.7315, 0, 0.372], ["B", "4b", 0.3085, 0.1937, 0.754], ["O", "2a", 0.1896, 0, 0.0958], ["O", "2a", 0.557, 0, 0.2755], ["O", "4b", 0.1498, 0.1727, 0.5572], ["O", "4b", 0.318, 0.4253, 0.4201], ["O", "4b", 0.3304, 0.2681, 0.9526], ["O", "4b", 0.4445, 0.1407, 0.7485]], "relaxed_in": "r²SCAN", "starting_structure": "a calculated one from the Open Quantum Materials Database"}, "values": {"lines_allowed_by_symmetry": 51, "strongest_line_cm-1": 940, "strongest_line_percent_of_area": 15, "strongest_line_efficiency_1e-9_per_cm_per_sr": 11, "total_efficiency_1e-9_per_cm_per_sr": 78, "lines": [{"frequency_cm-1": 56, "symmetry": "A″", "area_percent_of_strongest": 14, "kinetic_energy_and_motion": "O 47%, Ca 30%, Dy 22%"}, {"frequency_cm-1": 94, "symmetry": "A′", "area_percent_of_strongest": 9, "kinetic_energy_and_motion": "Dy 52%, O 27%, Ca 18%"}, {"frequency_cm-1": 106, "symmetry": "A″", "area_percent_of_strongest": 12, "kinetic_energy_and_motion": "Ca 60%, O 38%"}, {"frequency_cm-1": 112, "symmetry": "A′", "area_percent_of_strongest": 20, "kinetic_energy_and_motion": "Ca 58%, O 32%"}, {"frequency_cm-1": 127, "symmetry": "A′", "area_percent_of_strongest": 29, "kinetic_energy_and_motion": "O 42%, Ca 27%, Dy 24%"}, {"frequency_cm-1": 136, "symmetry": "A″", "area_percent_of_strongest": 5, "kinetic_energy_and_motion": "Ca 49%, O 40%"}, {"frequency_cm-1": 144, "symmetry": "A″", "area_percent_of_strongest": 19, "kinetic_energy_and_motion": "Ca 60%, O 40%"}, {"frequency_cm-1": 152, "symmetry": "A′", "area_percent_of_strongest": 22, "kinetic_energy_and_motion": "Ca 52%, Dy 29%, O 16%"}, {"frequency_cm-1": 162, "symmetry": "A″", "area_percent_of_strongest": 2, "kinetic_energy_and_motion": "O 59%, Dy 24%"}, {"frequency_cm-1": 174, "symmetry": "A′", "area_percent_of_strongest": 12, "kinetic_energy_and_motion": "O 61%, Ca 35%"}, {"frequency_cm-1": 198, "symmetry": "A″", "area_percent_of_strongest": 4, "kinetic_energy_and_motion": "Ca 65%, O 30%"}, {"frequency_cm-1": 213, "symmetry": "A″", "area_percent_of_strongest": 5, "kinetic_energy_and_motion": "O 57%, Ca 33%"}, {"frequency_cm-1": 239, "symmetry": "A″", "area_percent_of_strongest": 8, "kinetic_energy_and_motion": "O 64%, Ca 25%; shifts BO₃ groups"}, {"frequency_cm-1": 244, "symmetry": "A′", "area_percent_of_strongest": 18, "kinetic_energy_and_motion": "O 53%, Ca 38%"}, {"frequency_cm-1": 245, "symmetry": "A″", "area_percent_of_strongest": 10, "kinetic_energy_and_motion": "O 56%, Ca 35%"}, {"frequency_cm-1": 249, "symmetry": "A′", "area_percent_of_strongest": 23, "kinetic_energy_and_motion": "O 68%, Ca 24%"}, {"frequency_cm-1": 253, "symmetry": "A′", "area_percent_of_strongest": 19, "kinetic_energy_and_motion": "O 73%"}, {"frequency_cm-1": 262, "symmetry": "A′", "area_percent_of_strongest": 17, "kinetic_energy_and_motion": "O 56%, Ca 39%"}, {"frequency_cm-1": 271, "symmetry": "A″", "area_percent_of_strongest": 10, "kinetic_energy_and_motion": "O 81%, Ca 17%; turns BO₃ groups"}, {"frequency_cm-1": 282, "symmetry": "A′", "area_percent_of_strongest": 5, "kinetic_energy_and_motion": "Ca 61%, O 33%"}, {"frequency_cm-1": 294, "symmetry": "A′", "area_percent_of_strongest": 16, "kinetic_energy_and_motion": "Ca 45%, O 40%"}, {"frequency_cm-1": 296, "symmetry": "A″", "area_percent_of_strongest": 19, "kinetic_energy_and_motion": "O 59%, Ca 35%"}, {"frequency_cm-1": 300, "symmetry": "A″", "area_percent_of_strongest": 14, "kinetic_energy_and_motion": "O 54%, Ca 37%"}, {"frequency_cm-1": 303, "symmetry": "A′", "area_percent_of_strongest": 8, "kinetic_energy_and_motion": "O 60%, Ca 32%"}, {"frequency_cm-1": 303, "symmetry": "A″", "area_percent_of_strongest": 6, "kinetic_energy_and_motion": "O 56%, Ca 39%"}, {"frequency_cm-1": 310, "symmetry": "A′", "area_percent_of_strongest": 24, "kinetic_energy_and_motion": "O 66%, Ca 32%"}, {"frequency_cm-1": 312, "symmetry": "A″", "area_percent_of_strongest": 12, "kinetic_energy_and_motion": "O 73%, Ca 23%; turns BO₃ groups"}, {"frequency_cm-1": 323, "symmetry": "A′", "area_percent_of_strongest": 8, "kinetic_energy_and_motion": "O 61%, Ca 32%"}, {"frequency_cm-1": 330, "symmetry": "A″", "area_percent_of_strongest": 11, "kinetic_energy_and_motion": "O 57%, Ca 38%"}, {"frequency_cm-1": 340, "symmetry": "A′", "area_percent_of_strongest": 18, "kinetic_energy_and_motion": "O 68%, Ca 25%"}, {"frequency_cm-1": 379, "symmetry": "A″", "area_percent_of_strongest": 18, "kinetic_energy_and_motion": "O 87%"}, {"frequency_cm-1": 386, "symmetry": "A′", "area_percent_of_strongest": 47, "kinetic_energy_and_motion": "O 97%; stretches Dy–O"}, {"frequency_cm-1": 464, "symmetry": "A′", "area_percent_of_strongest": 12, "kinetic_energy_and_motion": "O 95%; stretches Dy–O"}, {"frequency_cm-1": 589, "symmetry": "A″", "area_percent_of_strongest": 5, "kinetic_energy_and_motion": "O 90%; bends BO₃ groups"}, {"frequency_cm-1": 598, "symmetry": "A″", "area_percent_of_strongest": 8, "kinetic_energy_and_motion": "O 90%; bends BO₃ groups"}, {"frequency_cm-1": 602, "symmetry": "A′", "area_percent_of_strongest": 1, "kinetic_energy_and_motion": "O 89%; bends BO₃ groups"}, {"frequency_cm-1": 611, "symmetry": "A′", "area_percent_of_strongest": 15, "kinetic_energy_and_motion": "O 91%; bends BO₃ groups"}, {"frequency_cm-1": 624, "symmetry": "A″", "area_percent_of_strongest": 1, "kinetic_energy_and_motion": "O 93%; bends BO₃ groups"}, {"frequency_cm-1": 631, "symmetry": "A′", "area_percent_of_strongest": 5, "kinetic_energy_and_motion": "O 90%; bends BO₃ groups"}, {"frequency_cm-1": 738, "symmetry": "A′", "area_percent_of_strongest": "<1", "kinetic_energy_and_motion": "B 79%, O 21%; bends BO₃ groups"}, {"frequency_cm-1": 744, "symmetry": "A″", "area_percent_of_strongest": "<1", "kinetic_energy_and_motion": "B 80%, O 20%; bends BO₃ groups"}, {"frequency_cm-1": 747, "symmetry": "A′", "area_percent_of_strongest": 3, "kinetic_energy_and_motion": "B 78%, O 21%; bends BO₃ groups"}, {"frequency_cm-1": 938, "symmetry": "A″", "area_percent_of_strongest": 2, "kinetic_energy_and_motion": "O 99%; stretches B–O symmetrically"}, {"frequency_cm-1": 940, "symmetry": "A′", "area_percent_of_strongest": 100, "kinetic_energy_and_motion": "O 99%; stretches B–O symmetrically"}, {"frequency_cm-1": 951, "symmetry": "A′", "area_percent_of_strongest": 49, "kinetic_energy_and_motion": "O 100%; stretches B–O symmetrically"}, {"frequency_cm-1": 1232, "symmetry": "A′", "area_percent_of_strongest": 8, "kinetic_energy_and_motion": "B 75%, O 25%; stretches B–O antisymmetrically"}, {"frequency_cm-1": 1258, "symmetry": "A″", "area_percent_of_strongest": 1, "kinetic_energy_and_motion": "B 75%, O 25%; stretches B–O antisymmetrically"}, {"frequency_cm-1": 1274, "symmetry": "A′", "area_percent_of_strongest": 1, "kinetic_energy_and_motion": "B 73%, O 27%; stretches B–O antisymmetrically"}, {"frequency_cm-1": 1293, "symmetry": "A″", "area_percent_of_strongest": "<1", "kinetic_energy_and_motion": "B 75%, O 25%; stretches B–O antisymmetrically"}, {"frequency_cm-1": 1316, "symmetry": "A′", "area_percent_of_strongest": 9, "kinetic_energy_and_motion": "B 72%, O 28%; stretches B–O antisymmetrically"}, {"frequency_cm-1": 1356, "symmetry": "A″", "area_percent_of_strongest": 1, "kinetic_energy_and_motion": "B 70%, O 30%; stretches B–O antisymmetrically"}], "optical_modes_by_where_symmetry_allows_them": {"Raman and infrared": "27A′ + 24A″"}, "mean_electronic_permittivity": 3.03}, "ground_state": {"method": "r²SCAN", "program": "our DFT code", "energy_above_hull_meV_per_atom": 3, "magnetic_order_without_4f_moments": "none"}, "notes_on_the_results": {"notes": ["In the vibration at 940 cm⁻¹, with the largest move of an atom taken as 0.1 Å, the first-order changes of length include 0.00 to +0.12 Å for B–O (1.37 to 1.39 Å long), −0.04 to 0.00 Å for Dy–O (2.22 to 2.38 Å long, and changing most at 2.34) and −0.09 to +0.02 Å for Ca–O (2.31 to 2.63 Å long, and changing most at 2.31).", "For the three strongest lines, the sites with at least 15% of the kinetic energy are: O5 (33%), O3 (33%) and O6 (33%) in the A′ line at 940 cm⁻¹; O4 (64%) and O2 (36%) in the A′ line at 951 cm⁻¹; O1 (87%) in the A′ line at 386 cm⁻¹. An element's sites are numbered in the structure's order.", "Polar modes are given at their transverse frequencies, with only the Raman area that is scattered within about 15 cm⁻¹ of those. Their longitudinal and oblique waves scatter at other frequencies, up to 1365 cm⁻¹, and are left out of the lines, the total and the shares."]}, "run_times": {"this_property": ["Our DFT code, r²SCAN DFPT Γ-point phonons, permittivity and Born charges with their ground state (18 atoms, 48 k-points): 8.5 min on 16 vCPUs (AMD EPYC).", "Our DFT code, r²SCAN DFPT Raman tensors and χ⁽²⁾ with their ground state (18 atoms, 20 k-points, 24-point k-mesh for the field's response in a reduced basis): 7.3 min on 16 vCPUs (AMD EPYC).", "Together these used 4.2 vCPU-hours."]}}